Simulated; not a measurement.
{"material": "TaB₂ on InGaP₂(001)", "family": "semiconductors under one contact", "design": {"semiconductor": "InGaP2", "face": "(001)", "contact": "TaB2"}, "name": "TaB₂ on InGaP₂(001)", "semiconductor": "InGaP2", "semiconductor_face": "(001)", "contact": "TaB2", "contact_structure": "AlB₂ type", "contact_space_group": "P6/mmm", "spin": "none, so any magnetic order is left out", "terminating_element": null, "segregated_element": null, "method": "Periodic cells of alternating semiconductor and contact, each with two interfaces and its own orientation of the contact, which takes the strain. The learned potential PET-MAD chose each cell's endings and arrangement. Our DFT code then relaxed all but the semiconductor's middle in r²SCAN (PAW, 480 eV). A barrier joins r²SCAN's Fermi level to the bulk's HSE06 band edges through the electrostatic potential in that middle, with spin–orbit coupling in the valence edge. It and the interface energy are means of the cell's two interfaces. The interface energy is against the bulk semiconductor and the strained contact, whose strain energy is the learned potential's, at the chemical potentials given, which are in the middle of any range that is left free, and against the pure element for any added atoms. That with no reservoir has each cell at the potentials that favour it least, of those that the two crystals allow with the difference between the two mixed elements held as given. A relaxation has settled once its forces are under 0.12 eV/Å and the next step promises under 0.03 eV, or once they are under 0.35 eV/Å and two steps have gained under 0.03 eV.", "check_against_measurements": {"summary": "The calculated electron barriers were compared with 84 published values, for cleanly laid metals and a few silicides on 16 semiconductors, and their difference between two semiconductors under one contact was 0.42 eV off (root mean square), or 0.38 eV without two partly finished cases. Diamond, SiC, GaN and ZnO were then set aside, as their barriers had been 0.6 to 1.2 eV off in separate checks of changing the contact, and on the other eleven it was 0.30 eV off, against 0.58 eV for predicting none, with barriers that were 0.16 eV too low on average, and nearly 0.4 eV on ZnS, ZnTe and CdTe. The difference between two contacts on one III–V crystal was worse than predicting none, and so was that between two nitrides or other such compounds on Si or Ge. On Ge, counting a later comparison, six of the seven contacts that were calculated under 0.35 eV measure 0.49 to 0.60. The ordered alloys, InAs, GaSb, AlSb, AlP, BP, BAs, BeTe, CdSe, the polar faces of CdS, compound contacts on any of these but Si and Ge, hole barriers, interface energies and the effect of changing the face are unchecked.", "properties": {"electron barrier": {"bar": "missed, with an error in a change of 0.42 eV, against a bar of 0.40 and 1.50 for predicting no change, once two partly finished cases are counted", "least_change_taken_as_resolved": "0.45 eV"}}, "failed": {"a barrier's change between two contacts on one III–V crystal": "an error in a change of 0.22 eV, against a bar of 0.40 and 0.17 for predicting no change", "a barrier's change between two nitrides or other such compounds on Si or Ge": "an error in a change of 0.36 eV, against a bar of 0.40 and 0.26 for predicting no change"}}, "notes": ["every interface is clean and at 0 K; the search lets the outer 3 to 4 Å of each crystal mix, which for a reactive metal can take up most or all of the contact, as that may be only 11 Å thick", "the search is short and can miss the lowest arrangement, and the barriers have no image lowering or band bending", "the k-mesh is shifted to leave out the zone's centre, so states at a band's very edge aren't sampled; a negative barrier means that the Fermi level lies in the band, and its size is rough", "VASP supplied the band edges' small steps from the k-mesh to the true extrema, and the spin–orbit shift", "the two mixed elements' chemical potentials differ as the energies of formation of InP and GaP do, or as nearly as the contact allows", "InGaP₂ is an ordered crystal, which stands for the alloy with equal parts"], "caution": "Some of these results are doubtful; see the notes after them.", "electron_barrier_eV": 0.63, "hole_barrier_eV": 1.1, "hse06_band_gap_eV": 1.73, "interface_energy_J_per_m2": 0.93, "interface_energy_with_no_reservoir_J_per_m2": 2.07, "values_are": "means over the cells", "cells_without_a_result": 0, "barrier_standard_error_eV": 0.13, "barrier_standard_error_is": "from these cells' scatter", "chemical_potentials_against_the_elements_eV": {"In": -0.35, "Ga": -0.64, "P": -0.35, "Ta": -1.02, "B": -0.51}, "cells": [{"contact_face": "(10-10)", "contact_strains_percent": [2.4, -4.3], "area_angstrom2": 80.1, "formula": "B77Ga20In20P45Ta48", "electron_barrier_eV": 0.88, "hole_barrier_eV": 0.85, "interface_energy_J_per_m2": 0.88, "rough_electron_barriers_at_the_semiconductors_upper_and_lower_faces_from_the_field_in_its_middle_eV": [1.04, 0.72], "k_mesh": [4, 4, 1], "largest_force_eV_per_angstrom": 0.133, "relaxation_settled": true, "thickest_mixed_layer_angstrom": 0.0, "contact_atoms": 125, "contact_atoms_over_3.6_angstrom_from_the_semiconductors": 89, "structure_from_the_learned_potential": {"lattice_angstrom": [[4.002, 8.004, 0.0], [-8.004, 4.002, 0.0], [-0.551, 0.388, 39.316]], "species": ["Ta", "Ta", "Ta", "Ta", "Ta", "Ta", "Ta", "Ta", "B", "B", "B", "B", "B", "B", "B", "B", "B", "B", "B", "B", "B", "B", "Ta", "Ta", "Ta", "Ta", "Ta", "Ta", "Ta", "Ta", "P", "P", "P", "P", "P", "In", "In", "In", "In", "In", "P", "P", "P", "P", "P", "Ga", "Ga", "Ga", "Ga", "Ga", "P", "P", "P", "P", "P", "In", "In", "In", "In", "In", "P", "P", "P", "P", "P", "Ga", "Ga", "Ga", "Ga", "Ga", "P", "P", "P", "P", "P", "In", "In", "In", "In", "In", "P", "P", "P", "P", "P", "Ga", "Ga", "Ga", "Ga", "Ga", "P", "P", "P", "P", "P", "In", "In", "In", "In", "In", "P", "P", "P", "P", "P", "Ga", "Ga", "Ga", "Ga", "Ga", "P", "P", "P", "P", "P", "Ta", "Ta", "Ta", "Ta", "Ta", "Ta", "Ta", "Ta", "B", "B", "B", "B", "B", "B", "B", "B", "B", "B", "B", "B", "B", "B", "B", "Ta", "Ta", "Ta", "Ta", "Ta", "Ta", "Ta", "Ta", "B", "B", "B", "B", "B", "B", "B", "B", "B", "B", "B", "B", "B", "B", "B", "B", "Ta", "Ta", "Ta", "Ta", "Ta", "Ta", "Ta", "Ta", "B", "B", "B", "B", "B", "B", "B", "B", "B", "B", "B", "B", "B", "B", "B", "B", "Ta", "Ta", "Ta", "Ta", "Ta", "Ta", "Ta", "Ta", "B", "B", "B", "B", "B", "B", "B", "B", "B", "B", "B", "B", "B", "B", "B", "B"], "cartesian_positions_angstrom": [[-6.463, 3.598, -15.52], [-1.439, 8.586, -15.521], [0.548, 2.582, -15.505], [-0.45, 5.603, -15.498], [2.555, 6.564, -15.491], [-2.462, 1.615, -15.489], [-4.464, 7.606, -15.486], [-3.45, 4.57, -15.48], [-3.425, 9.61, -14.643], [-4.481, 2.602, -14.612], [-1.432, 3.604, -14.612], [-2.453, 6.587, -14.615], [1.522, 4.583, -14.609], [-0.456, 0.582, -14.611], [-5.458, 5.576, -14.602], [0.562, 7.59, -14.61], [2.065, 8.086, -13.765], [-0.949, 7.105, -13.75], [0.051, 4.089, -13.726], [-1.942, 10.093, -13.722], [-6.978, 5.091, -13.659], [-3.957, 6.072, -13.644], [-2.961, 8.118, -12.956], [0.088, 9.11, -12.928], [-5.954, 7.09, -12.925], [-0.99, 2.111, -12.923], [-3.914, 11.071, -12.913], [-1.94, 5.102, -12.862], [1.066, 6.096, -12.848], [-5.052, 4.06, -12.837], [-0.994, 7.253, -11.69], [-4.882, 9.005, -11.682], [-3.021, 3.15, -11.692], [0.081, 4.014, -11.659], [2.182, 8.092, -11.495], [-2.05, 10.613, -10.265], [-5.883, 5.836, -10.233], [-2.12, 5.61, -9.92], [2.028, 6.112, -9.598], [-2.05, 1.951, -9.565], [0.168, 1.998, -8.412], [-4.085, 6.0, -8.355], [-0.226, 9.989, -8.352], [-0.107, 5.968, -8.318], [-3.823, 10.092, -8.327], [-4.024, 3.996, -7.024], [-3.969, 8.029, -7.065], [0.036, 0.041, -7.0], [0.044, 3.97, -7.018], [-0.074, 8.006, -7.016], [-5.99, 4.013, -5.69], [2.038, 4.008, -5.735], [1.984, 8.014, -5.754], [-1.992, 3.985, -5.747], [-2.028, 7.992, -5.699], [-2.001, 10.005, -4.164], [-6.003, 6.003, -4.164], [2.001, 6.003, -4.164], [-2.001, 2.001, -4.164], [-2.001, 6.003, -4.164], [0.0, 10.005, -2.616], [-4.002, 6.003, -2.616], [-4.002, 10.005, -2.616], [0.0, 2.001, -2.616], [0.0, 6.003, -2.616], [-4.002, 4.002, -1.308], [-4.002, 8.004, -1.308], [0.0, 0.0, -1.308], [0.0, 4.002, -1.308], [0.0, 8.004, -1.308], [-6.003, 4.002, 0.0], [2.001, 4.002, 0.0], [2.001, 8.004, 0.0], [-2.001, 4.002, 0.0], [-2.001, 8.004, 0.0], [-2.001, 10.005, 1.549], [-6.003, 6.003, 1.549], [2.001, 6.003, 1.549], [-2.001, 2.001, 1.549], [-2.001, 6.003, 1.549], [0.0, 10.005, 3.098], [-4.002, 6.003, 3.098], [-4.002, 10.005, 3.098], [0.0, 2.001, 3.098], [0.0, 6.003, 3.098], [-4.002, 4.002, 4.406], [-4.002, 8.004, 4.406], [0.0, 0.0, 4.406], [0.0, 4.002, 4.406], [0.0, 8.004, 4.406], [-6.03, 4.017, 5.715], [2.03, 3.974, 5.714], [2.027, 7.948, 5.728], [-2.001, 3.996, 5.688], [-2.026, 8.05, 5.728], [-2.104, 6.011, 7.209], [-1.9, 1.984, 7.214], [2.165, 5.938, 7.306], [-2.166, 10.061, 7.309], [-6.004, 5.997, 7.303], [0.002, 5.931, 8.586], [-4.007, 2.049, 8.594], [-4.03, 6.045, 8.907], [0.03, 1.934, 8.91], [-4.003, 9.994, 9.092], [0.002, 7.989, 9.732], [-0.192, 4.035, 9.977], [-3.804, 3.946, 9.983], [-3.964, 7.926, 10.552], [-0.032, 0.049, 10.553], [-1.704, 7.471, 11.124], [1.71, 8.486, 11.129], [-2.002, 3.978, 11.717], [1.132, 4.972, 11.853], [-5.13, 2.976, 11.861], [-1.015, 5.986, 13.067], [-2.984, 1.966, 13.069], [-2.015, 8.926, 13.109], [2.016, 7.03, 13.11], [-4.002, 4.93, 13.127], [0.004, 3.02, 13.128], [-4.987, 7.971, 13.132], [-7.017, 3.984, 13.134], [-6.001, 5.976, 13.831], [-4.002, 9.979, 13.882], [0.001, 7.978, 13.914], [-3.013, 6.923, 13.924], [-0.988, 1.025, 13.925], [1.016, 5.002, 13.971], [-5.017, 2.947, 13.972], [-1.502, 7.457, 14.826], [1.5, 8.496, 14.827], [-0.454, 4.485, 14.832], [-3.548, 3.465, 14.833], [-4.508, 6.45, 14.832], [0.505, 1.498, 14.833], [2.516, 5.48, 14.837], [-2.519, 10.474, 14.837], [-1.511, 2.508, 15.703], [-2.493, 5.442, 15.704], [0.511, 6.488, 15.725], [-0.514, 9.467, 15.725], [-3.499, 8.466, 15.729], [3.495, 7.488, 15.73], [1.516, 3.478, 15.734], [-5.52, 4.472, 15.735], [1.502, 8.492, 16.627], [2.508, 5.478, 16.635], [-2.51, 10.476, 16.635], [-1.504, 7.463, 16.627], [-0.488, 4.477, 16.626], [0.494, 1.486, 16.629], [-4.498, 6.464, 16.628], [-3.516, 3.474, 16.626], [-0.001, 7.978, 17.535], [1.006, 4.977, 17.534], [-4.004, 9.978, 17.533], [-2.998, 6.962, 17.522], [-2.003, 3.976, 17.524], [-1.008, 0.99, 17.522], [-6.004, 5.977, 17.538], [-5.011, 2.974, 17.534], [-1.001, 5.973, 18.418], [-0.003, 2.98, 18.422], [-5.0, 7.974, 18.424], [-4.004, 4.972, 18.422], [-3.006, 1.981, 18.419], [2.001, 6.983, 18.423], [-7.012, 3.98, 18.424], [-2.005, 8.972, 18.423], [-0.0, 7.979, 19.324], [1.003, 4.978, 19.325], [-4.004, 9.978, 19.324], [-3.003, 6.972, 19.323], [-2.003, 3.977, 19.319], [-1.006, 0.98, 19.322], [-6.004, 5.978, 19.327], [-5.008, 2.975, 19.324], [-1.502, 7.475, 20.218], [-0.501, 4.478, 20.217], [2.5, 5.476, 20.222], [-4.502, 6.476, 20.226], [-3.505, 3.478, 20.222], [1.499, 8.482, 20.223], [0.496, 1.478, 20.22], [-2.504, 10.479, 20.215], [-2.505, 5.475, 21.12], [-1.508, 2.48, 21.116], [1.5, 3.477, 21.119], [-5.505, 4.478, 21.118], [-0.501, 9.484, 21.117], [0.501, 6.477, 21.118], [3.496, 7.477, 21.116], [-3.505, 8.477, 21.118], [-1.502, 7.477, 22.007], [-0.502, 4.478, 22.006], [2.498, 5.474, 22.014], [-4.505, 6.474, 22.034], [-3.507, 3.483, 22.016], [1.5, 8.48, 22.029], [0.496, 1.476, 22.008], [-2.503, 10.484, 22.0], [-3.011, 6.973, 22.916], [-1.998, 3.984, 22.917], [0.991, 4.974, 22.917], [-6.001, 5.976, 22.919], [-5.012, 2.982, 22.914], [0.007, 7.98, 22.909], [-1.01, 0.973, 22.909], [-3.997, 9.98, 22.902]]}, "structure_relaxed_in_r2scan": {"lattice_angstrom": [[4.002, 8.004, 0.0], [-8.004, 4.002, 0.0], [-0.57, 0.378, 39.377]], "species": ["Ta", "Ta", "Ta", "Ta", "Ta", "Ta", "Ta", "Ta", "B", "B", "B", "B", "B", "B", "B", "B", "B", "B", "B", "B", "B", "B", "Ta", "Ta", "Ta", "Ta", "Ta", "Ta", "Ta", "Ta", "P", "P", "P", "P", "P", "In", "In", "In", "In", "In", "P", "P", "P", "P", "P", "Ga", "Ga", "Ga", "Ga", "Ga", "P", "P", "P", "P", "P", "In", "In", "In", "In", "In", "P", "P", "P", "P", "P", "Ga", "Ga", "Ga", "Ga", "Ga", "P", "P", "P", "P", "P", "In", "In", "In", "In", "In", "P", "P", "P", "P", "P", "Ga", "Ga", "Ga", "Ga", "Ga", "P", "P", "P", "P", "P", "In", "In", "In", "In", "In", "P", "P", "P", "P", "P", "Ga", "Ga", "Ga", "Ga", "Ga", "P", "P", "P", "P", "P", "Ta", "Ta", "Ta", "Ta", "Ta", "Ta", "Ta", "Ta", "B", "B", "B", "B", "B", "B", "B", "B", "B", "B", "B", "B", "B", "B", "B", "Ta", "Ta", "Ta", "Ta", "Ta", "Ta", "Ta", "Ta", "B", "B", "B", "B", "B", "B", "B", "B", "B", "B", "B", "B", "B", "B", "B", "B", "Ta", "Ta", "Ta", "Ta", "Ta", "Ta", "Ta", "Ta", "B", "B", "B", "B", "B", "B", "B", "B", "B", "B", "B", "B", "B", "B", "B", "B", "Ta", "Ta", "Ta", "Ta", "Ta", "Ta", "Ta", "Ta", "B", "B", "B", "B", "B", "B", "B", "B", "B", "B", "B", "B", "B", "B", "B", "B"], "cartesian_positions_angstrom": [[-6.438, 3.602, -15.514], [-1.415, 8.604, -15.532], [0.562, 2.608, -15.531], [-0.423, 5.594, -15.528], [2.573, 6.576, -15.501], [-2.44, 1.622, -15.501], [-4.442, 7.607, -15.496], [-3.439, 4.585, -15.481], [-3.434, 9.609, -14.619], [-4.432, 2.611, -14.58], [-1.449, 3.602, -14.588], [-2.436, 6.586, -14.612], [1.568, 4.605, -14.583], [-0.43, 0.603, -14.606], [-5.454, 5.59, -14.582], [0.586, 7.587, -14.605], [2.082, 8.094, -13.761], [-0.925, 7.104, -13.759], [0.064, 4.112, -13.718], [-1.92, 10.085, -13.692], [-6.97, 5.101, -13.616], [-3.942, 6.086, -13.631], [-2.935, 8.128, -12.959], [0.124, 9.108, -12.909], [-5.951, 7.084, -12.904], [-0.962, 2.132, -12.908], [-3.914, 11.086, -12.913], [-1.926, 5.108, -12.871], [1.088, 6.092, -12.798], [-5.051, 4.068, -12.824], [-0.974, 7.215, -11.691], [-4.837, 8.985, -11.688], [-3.028, 3.191, -11.674], [0.1, 4.009, -11.579], [2.208, 8.121, -11.466], [-2.101, 10.687, -10.19], [-5.861, 5.899, -10.232], [-2.055, 5.511, -9.858], [1.946, 6.094, -9.672], [-2.035, 1.988, -9.575], [0.174, 2.001, -8.4], [-4.06, 5.984, -8.374], [-0.231, 9.981, -8.371], [-0.099, 5.961, -8.252], [-3.902, 10.08, -8.353], [-4.037, 3.981, -7.034], [-3.972, 8.021, -7.086], [0.012, 0.028, -7.015], [0.044, 3.952, -6.991], [-0.087, 8.017, -7.007], [-6.008, 4.009, -5.695], [2.048, 4.004, -5.726], [1.973, 8.016, -5.749], [-2.006, 3.981, -5.737], [-2.043, 8.0, -5.696], [-2.001, 10.005, -4.164], [-6.003, 6.003, -4.164], [2.001, 6.003, -4.164], [-2.001, 2.001, -4.164], [-2.001, 6.003, -4.164], [0.0, 10.005, -2.616], [-4.002, 6.003, -2.616], [-4.002, 10.005, -2.616], [0.0, 2.001, -2.616], [0.0, 6.003, -2.616], [-4.002, 4.002, -1.308], [-4.002, 8.004, -1.308], [0.0, 0.0, -1.308], [0.0, 4.002, -1.308], [0.0, 8.004, -1.308], [-6.003, 4.002, 0.0], [2.001, 4.002, 0.0], [2.001, 8.004, 0.0], [-2.001, 4.002, 0.0], [-2.001, 8.004, 0.0], [-2.001, 10.005, 1.549], [-6.003, 6.003, 1.549], [2.001, 6.003, 1.549], [-2.001, 2.001, 1.549], [-2.001, 6.003, 1.549], [0.0, 10.005, 3.098], [-4.002, 6.003, 3.098], [-4.002, 10.005, 3.098], [0.0, 2.001, 3.098], [0.0, 6.003, 3.098], [-4.002, 4.002, 4.406], [-4.002, 8.004, 4.406], [0.0, 0.0, 4.406], [0.0, 4.002, 4.406], [0.0, 8.004, 4.406], [-6.029, 4.01, 5.715], [2.026, 3.989, 5.715], [2.031, 7.941, 5.718], [-2.002, 3.998, 5.684], [-2.031, 8.063, 5.716], [-2.13, 6.025, 7.189], [-1.88, 1.973, 7.195], [2.18, 5.946, 7.325], [-2.18, 10.056, 7.325], [-6.005, 6.0, 7.284], [-0.022, 5.965, 8.551], [-3.987, 2.027, 8.561], [-4.036, 6.02, 8.896], [0.031, 1.971, 8.899], [-4.002, 9.996, 9.125], [-0.004, 7.994, 9.736], [-0.177, 4.076, 9.94], [-3.836, 3.918, 9.95], [-3.987, 7.869, 10.546], [-0.016, 0.115, 10.545], [-1.72, 7.477, 11.132], [1.716, 8.488, 11.132], [-2.003, 3.981, 11.747], [1.1, 4.962, 11.807], [-5.109, 2.996, 11.813], [-0.993, 5.994, 13.088], [-3.016, 1.966, 13.088], [-2.001, 8.958, 13.11], [1.993, 7.004, 13.109], [-4.008, 4.916, 13.142], [0.002, 3.035, 13.147], [-5.02, 7.989, 13.135], [-6.998, 3.966, 13.136], [-6.008, 5.979, 13.816], [-4.007, 9.98, 13.865], [-0.004, 7.983, 13.895], [-3.014, 6.932, 13.898], [-0.996, 1.024, 13.9], [1.007, 5.003, 13.997], [-5.02, 2.953, 13.999], [-1.502, 7.462, 14.816], [1.494, 8.496, 14.819], [-0.505, 4.469, 14.821], [-3.507, 3.486, 14.822], [-4.507, 6.458, 14.824], [0.498, 1.496, 14.825], [2.521, 5.476, 14.847], [-2.531, 10.48, 14.848], [-1.511, 2.51, 15.737], [-2.497, 5.444, 15.733], [0.498, 6.482, 15.767], [-0.504, 9.477, 15.773], [-3.504, 8.474, 15.75], [3.497, 7.483, 15.751], [1.5, 3.471, 15.764], [-5.511, 4.484, 15.764], [1.496, 8.49, 16.641], [2.507, 5.482, 16.659], [-2.516, 10.475, 16.66], [-1.505, 7.468, 16.638], [-0.506, 4.476, 16.642], [0.494, 1.489, 16.645], [-4.504, 6.466, 16.645], [-3.506, 3.48, 16.642], [-0.004, 7.978, 17.554], [1.005, 4.974, 17.555], [-4.006, 9.979, 17.554], [-2.995, 6.954, 17.524], [-2.007, 3.975, 17.554], [-1.016, 0.997, 17.53], [-6.007, 5.979, 17.553], [-5.015, 2.983, 17.557], [-1.004, 5.984, 18.463], [-0.004, 2.973, 18.47], [-4.996, 7.968, 18.463], [-4.005, 4.981, 18.468], [-3.007, 1.97, 18.464], [1.992, 6.986, 18.467], [-7.018, 3.987, 18.466], [-2.0, 8.967, 18.469], [-0.004, 7.976, 19.353], [1.003, 4.975, 19.354], [-4.006, 9.978, 19.348], [-3.0, 6.971, 19.353], [-2.007, 3.978, 19.352], [-1.011, 0.982, 19.356], [-6.009, 5.978, 19.358], [-5.012, 2.978, 19.355], [-1.503, 7.472, 20.269], [-0.503, 4.478, 20.263], [2.504, 5.475, 20.272], [-4.506, 6.475, 20.273], [-3.51, 3.474, 20.271], [1.496, 8.483, 20.273], [0.493, 1.479, 20.269], [-2.505, 10.478, 20.266], [-2.503, 5.474, 21.161], [-1.501, 2.483, 21.158], [1.491, 3.478, 21.152], [-5.506, 4.48, 21.149], [-0.503, 9.479, 21.148], [0.499, 6.477, 21.147], [3.501, 7.476, 21.15], [-3.509, 8.48, 21.144], [-1.5, 7.477, 22.063], [-0.502, 4.477, 22.066], [2.495, 5.471, 22.07], [-4.508, 6.476, 22.105], [-3.511, 3.479, 22.074], [1.499, 8.479, 22.102], [0.494, 1.473, 22.069], [-2.505, 10.489, 22.063], [-3.002, 6.975, 22.968], [-2.01, 3.979, 22.979], [0.998, 4.975, 22.978], [-6.012, 5.976, 22.979], [-5.006, 2.983, 22.979], [-0.001, 7.973, 22.96], [-0.997, 0.976, 22.963], [-4.001, 9.972, 22.968]]}}, {"contact_face": "(0001)", "contact_strains_percent": [5.7, 1.8], "area_angstrom2": 80.1, "formula": "B72Ga20In20P46Ta45", "electron_barrier_eV": 0.6, "hole_barrier_eV": 1.14, "interface_energy_J_per_m2": 0.77, "rough_electron_barriers_at_the_semiconductors_upper_and_lower_faces_from_the_field_in_its_middle_eV": [0.69, 0.5], "k_mesh": [6, 2, 1], "largest_force_eV_per_angstrom": 0.047, "relaxation_settled": true, "thickest_mixed_layer_angstrom": 0.0, "contact_atoms": 117, "contact_atoms_over_3.6_angstrom_from_the_semiconductors": 84, "structure_from_the_learned_potential": {"lattice_angstrom": [[4.002, 4.002, 0.0], [-12.006, 8.004, 0.0], [-1.914, 1.833, 39.336]], "species": ["Ta", "Ta", "Ta", "Ta", "Ta", "Ta", "Ta", "Ta", "Ta", "B", "B", "B", "B", "B", "B", "B", "B", "B", "B", "B", "B", "B", "B", "B", "B", "B", "B", "Ta", "Ta", "Ta", "Ta", "Ta", "Ta", "Ta", "Ta", "Ta", "P", "P", "P", "P", "P", "P", "In", "In", "In", "In", "In", "P", "P", "P", "P", "P", "Ga", "Ga", "Ga", "Ga", "Ga", "P", "P", "P", "P", "P", "In", "In", "In", "In", "In", "P", "P", "P", "P", "P", "Ga", "Ga", "Ga", "Ga", "Ga", "P", "P", "P", "P", "P", "In", "In", "In", "In", "In", "P", "P", "P", "P", "P", "Ga", "Ga", "Ga", "Ga", "Ga", "P", "P", "P", "P", "P", "In", "In", "In", "In", "In", "P", "P", "P", "P", "P", "Ga", "Ga", "Ga", "Ga", "Ga", "P", "P", "P", "P", "P", "Ta", "Ta", "Ta", "Ta", "Ta", "Ta", "Ta", "Ta", "Ta", "B", "B", "B", "B", "B", "B", "B", "B", "B", "B", "B", "B", "B", "B", "B", "B", "B", "B", "Ta", "Ta", "Ta", "Ta", "Ta", "Ta", "Ta", "Ta", "Ta", "B", "B", "B", "B", "B", "B", "B", "B", "B", "B", "B", "B", "B", "B", "B", "B", "B", "B", "Ta", "Ta", "Ta", "Ta", "Ta", "Ta", "Ta", "Ta", "Ta", "B", "B", "B", "B", "B", "B", "B", "B", "B", "B", "B", "B", "B", "B", "B", "B", "B", "B"], "cartesian_positions_angstrom": [[-3.2, 3.269, -16.521], [-6.757, 10.823, -16.52], [-0.961, 1.038, -16.516], [-9.871, 9.93, -16.513], [-2.302, 6.382, -16.512], [-0.076, 4.157, -16.511], [-5.425, 5.492, -16.506], [-7.653, 7.707, -16.506], [-4.532, 8.599, -16.505], [-1.396, 2.837, -14.936], [-3.632, 5.063, -14.923], [1.253, 5.476, -14.915], [1.707, 3.711, -14.915], [-9.446, 8.145, -14.913], [-8.094, 9.489, -14.904], [-2.739, 8.162, -14.902], [-6.329, 9.031, -14.899], [-8.542, 11.246, -14.897], [-1.863, 4.603, -14.894], [-5.867, 7.267, -14.891], [-8.981, 6.375, -14.887], [-4.087, 6.823, -14.884], [-4.996, 3.709, -14.885], [0.376, 2.377, -14.882], [-0.529, 5.937, -14.882], [-7.209, 5.942, -14.876], [-11.188, 8.611, -14.876], [-3.168, 3.281, -13.44], [-6.744, 10.833, -13.427], [-1.01, 1.054, -13.41], [-4.519, 8.573, -13.384], [-7.682, 7.75, -13.372], [-0.053, 4.127, -13.366], [-9.832, 9.939, -13.366], [-5.402, 5.468, -13.359], [-2.336, 6.374, -13.338], [-1.398, 2.894, -11.743], [-3.66, 4.844, -11.648], [-2.78, 8.261, -11.605], [1.732, 3.858, -11.566], [-9.534, 7.957, -11.558], [-6.078, 8.033, -11.49], [-1.995, 6.121, -10.164], [-9.982, 9.91, -9.925], [-5.966, 10.002, -9.875], [-5.929, 6.045, -9.864], [-2.016, 1.71, -9.67], [-0.119, 6.005, -8.389], [-7.997, 10.037, -8.355], [-3.906, 6.071, -8.347], [-7.976, 6.026, -8.322], [0.07, 1.921, -8.298], [-7.987, 8.019, -7.031], [-4.003, 4.05, -7.068], [-3.994, 8.027, -7.003], [0.024, -0.031, -6.962], [-0.036, 3.993, -7.044], [-9.976, 8.001, -5.708], [-1.978, 8.01, -5.728], [-6.0, 8.011, -5.719], [1.979, 4.005, -5.738], [-2.017, 3.986, -5.742], [-6.003, 10.005, -4.164], [-2.001, 6.003, -4.164], [-6.003, 6.003, -4.164], [2.001, 2.001, -4.164], [-2.001, 2.001, -4.164], [-8.004, 6.003, -2.616], [0.0, 6.003, -2.616], [-4.002, 6.003, -2.616], [-8.004, 10.005, -2.616], [0.0, 2.001, -2.616], [-8.004, 8.004, -1.308], [-4.002, 4.002, -1.308], [-4.002, 8.004, -1.308], [0.0, 0.0, -1.308], [0.0, 4.002, -1.308], [-10.005, 8.004, 0.0], [-2.001, 8.004, 0.0], [-6.003, 8.004, 0.0], [2.001, 4.002, 0.0], [-2.001, 4.002, 0.0], [-6.003, 10.005, 1.549], [-2.001, 6.003, 1.549], [-6.003, 6.003, 1.549], [2.001, 2.001, 1.549], [-2.001, 2.001, 1.549], [-8.004, 6.003, 3.098], [0.0, 6.003, 3.098], [-4.002, 6.003, 3.098], [-8.004, 10.005, 3.098], [0.0, 2.001, 3.098], [-8.004, 8.004, 4.406], [-4.002, 4.002, 4.406], [-4.002, 8.004, 4.406], [0.0, 0.0, 4.406], [0.0, 4.002, 4.406], [-10.004, 7.999, 5.691], [-1.999, 7.93, 5.736], [-5.99, 7.969, 5.713], [1.988, 4.029, 5.715], [-2.001, 4.062, 5.739], [-5.989, 9.995, 7.208], [1.982, 2.004, 7.208], [-5.94, 5.94, 7.228], [-2.071, 2.055, 7.237], [-2.0, 5.999, 7.423], [-7.967, 5.997, 8.729], [-8.007, 9.996, 8.722], [-0.04, 1.977, 8.732], [-4.069, 5.91, 8.941], [0.062, 6.076, 8.954], [-4.18, 8.028, 9.999], [0.173, 3.947, 10.001], [-8.037, 7.985, 9.997], [-11.967, 7.997, 10.011], [-4.003, 4.002, 10.533], [-9.995, 7.981, 11.322], [-6.111, 8.536, 11.367], [2.103, 3.427, 11.368], [-1.665, 4.24, 11.414], [-2.346, 7.727, 11.416], [0.22, 3.787, 13.165], [-4.217, 8.188, 13.166], [-9.606, 9.588, 13.179], [-6.403, 10.384, 13.18], [-2.003, 5.984, 13.196], [-5.128, 5.023, 13.198], [-2.873, 2.942, 13.198], [-7.338, 7.338, 13.208], [-0.666, 0.627, 13.208], [-5.559, 6.866, 14.666], [1.558, 5.104, 14.669], [-1.094, 2.444, 14.675], [-6.907, 5.524, 14.676], [-8.218, 10.88, 14.678], [-7.791, 9.092, 14.679], [-3.788, 6.423, 14.685], [-0.215, 5.546, 14.685], [0.668, 1.996, 14.69], [-8.672, 5.971, 14.692], [-10.883, 8.218, 14.694], [-9.128, 7.752, 14.695], [-3.32, 4.661, 14.705], [-4.684, 3.305, 14.703], [-6.016, 8.621, 14.711], [2.014, 3.348, 14.711], [-1.556, 4.196, 14.724], [-2.445, 7.774, 14.724], [-9.559, 9.549, 16.303], [-6.446, 10.423, 16.303], [-7.341, 7.312, 16.31], [-4.228, 8.198, 16.308], [-0.659, 0.656, 16.31], [-2.882, 2.871, 16.311], [-5.117, 5.097, 16.312], [0.229, 3.771, 16.308], [-2.0, 5.985, 16.312], [-1.1, 2.436, 17.939], [2.012, 3.326, 17.941], [-3.329, 4.657, 17.943], [-0.213, 5.549, 17.943], [-5.554, 6.879, 17.942], [-2.44, 7.77, 17.945], [-7.777, 9.102, 17.94], [-8.667, 5.989, 17.942], [-10.887, 8.215, 17.938], [1.556, 5.094, 17.94], [0.665, 1.981, 17.942], [-4.671, 3.315, 17.943], [-1.559, 4.204, 17.944], [-6.901, 5.534, 17.941], [-3.785, 6.424, 17.945], [-9.121, 7.758, 17.939], [-6.011, 8.646, 17.942], [-8.229, 10.874, 17.94], [-2.885, 2.874, 19.564], [0.226, 3.764, 19.564], [-5.113, 5.098, 19.565], [-1.998, 5.987, 19.567], [-7.338, 7.32, 19.567], [-4.224, 8.21, 19.568], [-9.559, 9.543, 19.565], [-6.446, 10.431, 19.565], [-0.663, 0.65, 19.564], [-1.103, 2.434, 21.187], [2.008, 3.323, 21.188], [-3.326, 4.659, 21.187], [-0.212, 5.549, 21.189], [-5.552, 6.884, 21.19], [-2.437, 7.773, 21.192], [-7.777, 9.105, 21.193], [-8.665, 5.994, 21.192], [-10.889, 8.213, 21.189], [1.554, 5.09, 21.188], [0.662, 1.978, 21.188], [-4.668, 3.316, 21.186], [-1.557, 4.204, 21.188], [-6.897, 5.54, 21.188], [-3.782, 6.428, 21.19], [-9.123, 7.761, 21.192], [-6.009, 8.652, 21.192], [-8.232, 10.872, 21.191]]}, "structure_relaxed_in_r2scan": {"lattice_angstrom": [[4.002, 4.002, 0.0], [-12.006, 8.004, 0.0], [-1.909, 1.852, 39.23]], "species": ["Ta", "Ta", "Ta", "Ta", "Ta", "Ta", "Ta", "Ta", "Ta", "B", "B", "B", "B", "B", "B", "B", "B", "B", "B", "B", "B", "B", "B", "B", "B", "B", "B", "Ta", "Ta", "Ta", "Ta", "Ta", "Ta", "Ta", "Ta", "Ta", "P", "P", "P", "P", "P", "P", "In", "In", "In", "In", "In", "P", "P", "P", "P", "P", "Ga", "Ga", "Ga", "Ga", "Ga", "P", "P", "P", "P", "P", "In", "In", "In", "In", "In", "P", "P", "P", "P", "P", "Ga", "Ga", "Ga", "Ga", "Ga", "P", "P", "P", "P", "P", "In", "In", "In", "In", "In", "P", "P", "P", "P", "P", "Ga", "Ga", "Ga", "Ga", "Ga", "P", "P", "P", "P", "P", "In", "In", "In", "In", "In", "P", "P", "P", "P", "P", "Ga", "Ga", "Ga", "Ga", "Ga", "P", "P", "P", "P", "P", "Ta", "Ta", "Ta", "Ta", "Ta", "Ta", "Ta", "Ta", "Ta", "B", "B", "B", "B", "B", "B", "B", "B", "B", "B", "B", "B", "B", "B", "B", "B", "B", "B", "Ta", "Ta", "Ta", "Ta", "Ta", "Ta", "Ta", "Ta", "Ta", "B", "B", "B", "B", "B", "B", "B", "B", "B", "B", "B", "B", "B", "B", "B", "B", "B", "B", "Ta", "Ta", "Ta", "Ta", "Ta", "Ta", "Ta", "Ta", "Ta", "B", "B", "B", "B", "B", "B", "B", "B", "B", "B", "B", "B", "B", "B", "B", "B", "B", "B"], "cartesian_positions_angstrom": [[-3.206, 3.246, -16.516], [-6.772, 10.786, -16.495], [-0.954, 1.02, -16.493], [-9.883, 9.898, -16.488], [-2.292, 6.372, -16.496], [-0.081, 4.152, -16.501], [-5.422, 5.485, -16.504], [-7.679, 7.675, -16.494], [-4.528, 8.587, -16.497], [-1.388, 2.83, -14.912], [-3.619, 5.06, -14.894], [1.258, 5.45, -14.866], [1.697, 3.691, -14.884], [-9.471, 8.104, -14.876], [-8.098, 9.467, -14.859], [-2.742, 8.139, -14.875], [-6.345, 9.004, -14.874], [-8.549, 11.214, -14.85], [-1.872, 4.586, -14.86], [-5.856, 7.243, -14.85], [-8.98, 6.352, -14.83], [-4.089, 6.814, -14.838], [-5.005, 3.69, -14.853], [0.375, 2.373, -14.826], [-0.521, 5.93, -14.843], [-7.223, 5.924, -14.828], [-11.184, 8.586, -14.822], [-3.161, 3.281, -13.426], [-6.748, 10.794, -13.401], [-1.015, 1.03, -13.402], [-4.54, 8.541, -13.372], [-7.679, 7.748, -13.354], [-0.068, 4.126, -13.337], [-9.83, 9.926, -13.333], [-5.416, 5.423, -13.36], [-2.334, 6.357, -13.292], [-1.392, 2.885, -11.739], [-3.69, 4.865, -11.655], [-2.802, 8.293, -11.596], [1.734, 3.854, -11.57], [-9.501, 7.966, -11.583], [-6.101, 8.1, -11.464], [-1.911, 6.148, -10.239], [-9.973, 9.893, -9.94], [-6.013, 10.064, -9.868], [-5.935, 6.082, -9.884], [-1.986, 1.682, -9.662], [-0.102, 6.008, -8.402], [-8.016, 10.047, -8.32], [-3.876, 6.062, -8.404], [-7.984, 6.028, -8.337], [0.083, 1.921, -8.286], [-7.989, 8.008, -7.032], [-4.004, 4.063, -7.089], [-3.993, 8.009, -7.037], [0.016, -0.024, -6.946], [-0.044, 3.999, -7.05], [-9.978, 8.0, -5.697], [-1.983, 8.014, -5.735], [-5.993, 8.011, -5.72], [1.969, 4.01, -5.726], [-2.026, 3.99, -5.737], [-6.003, 10.005, -4.164], [-2.001, 6.003, -4.164], [-6.003, 6.003, -4.164], [2.001, 2.001, -4.164], [-2.001, 2.001, -4.164], [-8.004, 6.003, -2.616], [0.0, 6.003, -2.616], [-4.002, 6.003, -2.616], [-8.004, 10.005, -2.616], [0.0, 2.001, -2.616], [-8.004, 8.004, -1.308], [-4.002, 4.002, -1.308], [-4.002, 8.004, -1.308], [0.0, 0.0, -1.308], [0.0, 4.002, -1.308], [-10.005, 8.004, 0.0], [-2.001, 8.004, 0.0], [-6.003, 8.004, 0.0], [2.001, 4.002, 0.0], [-2.001, 4.002, 0.0], [-6.003, 10.005, 1.549], [-2.001, 6.003, 1.549], [-6.003, 6.003, 1.549], [2.001, 2.001, 1.549], [-2.001, 2.001, 1.549], [-8.004, 6.003, 3.098], [0.0, 6.003, 3.098], [-4.002, 6.003, 3.098], [-8.004, 10.005, 3.098], [0.0, 2.001, 3.098], [-8.004, 8.004, 4.406], [-4.002, 4.002, 4.406], [-4.002, 8.004, 4.406], [0.0, 0.0, 4.406], [0.0, 4.002, 4.406], [-10.004, 8.002, 5.692], [-1.996, 7.931, 5.732], [-5.994, 7.966, 5.716], [1.992, 4.035, 5.718], [-2.004, 4.066, 5.735], [-5.995, 9.994, 7.223], [1.995, 2.006, 7.225], [-5.927, 5.929, 7.249], [-2.073, 2.066, 7.258], [-1.994, 5.999, 7.44], [-7.97, 5.982, 8.735], [-8.001, 9.999, 8.76], [-0.027, 2.006, 8.743], [-4.058, 5.909, 8.973], [0.061, 6.092, 8.987], [-4.202, 8.025, 10.035], [0.212, 3.968, 10.039], [-8.01, 7.962, 10.029], [-11.981, 8.027, 10.042], [-4.001, 4.015, 10.625], [-9.988, 7.983, 11.338], [-6.117, 8.566, 11.402], [2.124, 3.406, 11.402], [-1.639, 4.212, 11.436], [-2.357, 7.748, 11.43], [0.233, 3.786, 13.162], [-4.226, 8.191, 13.159], [-9.612, 9.588, 13.18], [-6.396, 10.387, 13.182], [-2.001, 5.988, 13.195], [-5.154, 5.026, 13.179], [-2.852, 2.944, 13.183], [-7.35, 7.342, 13.207], [-0.657, 0.632, 13.213], [-5.556, 6.871, 14.637], [1.558, 5.105, 14.644], [-1.081, 2.452, 14.648], [-6.922, 5.523, 14.648], [-8.214, 10.886, 14.649], [-7.792, 9.092, 14.651], [-3.784, 6.428, 14.652], [-0.22, 5.546, 14.653], [0.679, 1.997, 14.672], [-8.677, 5.975, 14.667], [-10.877, 8.227, 14.682], [-9.135, 7.746, 14.685], [-3.315, 4.666, 14.659], [-4.69, 3.304, 14.664], [-6.031, 8.611, 14.703], [2.03, 3.362, 14.705], [-1.558, 4.196, 14.71], [-2.44, 7.78, 14.712], [-9.538, 9.571, 16.315], [-6.465, 10.402, 16.315], [-7.354, 7.307, 16.315], [-4.229, 8.197, 16.313], [-0.652, 0.664, 16.315], [-2.89, 2.873, 16.305], [-5.113, 5.101, 16.302], [0.23, 3.773, 16.314], [-2.004, 5.986, 16.32], [-1.087, 2.452, 17.911], [2.018, 3.34, 17.912], [-3.321, 4.663, 17.907], [-0.202, 5.562, 17.904], [-5.546, 6.891, 17.9], [-2.431, 7.779, 17.912], [-7.766, 9.107, 17.91], [-8.665, 5.997, 17.907], [-10.876, 8.228, 17.905], [1.545, 5.083, 17.902], [0.66, 1.972, 17.907], [-4.68, 3.308, 17.905], [-1.567, 4.192, 17.911], [-6.914, 5.521, 17.91], [-3.797, 6.414, 17.911], [-9.136, 7.745, 17.909], [-6.018, 8.631, 17.914], [-8.238, 10.868, 17.903], [-2.888, 2.877, 19.509], [0.231, 3.765, 19.538], [-5.117, 5.089, 19.521], [-1.995, 5.992, 19.53], [-7.339, 7.316, 19.526], [-4.225, 8.217, 19.54], [-9.545, 9.54, 19.514], [-6.459, 10.433, 19.531], [-0.67, 0.654, 19.528], [-1.096, 2.441, 21.145], [2.013, 3.326, 21.144], [-3.318, 4.662, 21.136], [-0.199, 5.557, 21.136], [-5.542, 6.891, 21.133], [-2.421, 7.785, 21.141], [-7.768, 9.111, 21.152], [-8.654, 6.0, 21.143], [-10.886, 8.218, 21.14], [1.543, 5.08, 21.138], [0.648, 1.969, 21.137], [-4.664, 3.313, 21.14], [-1.571, 4.192, 21.142], [-6.901, 5.536, 21.139], [-3.792, 6.414, 21.135], [-9.132, 7.754, 21.139], [-6.014, 8.646, 21.14], [-8.246, 10.862, 21.138]]}}, {"contact_face": "(0001)", "contact_strains_percent": [1.8, -4.9], "area_angstrom2": 96.1, "formula": "B96Ga24In25P56Ta59", "electron_barrier_eV": 0.43, "hole_barrier_eV": 1.3, "interface_energy_J_per_m2": 1.15, "rough_electron_barriers_at_the_semiconductors_upper_and_lower_faces_from_the_field_in_its_middle_eV": [0.5, 0.36], "k_mesh": [4, 4, 1], "largest_force_eV_per_angstrom": 0.071, "relaxation_settled": true, "thickest_mixed_layer_angstrom": 0.0, "contact_atoms": 155, "contact_atoms_over_3.6_angstrom_from_the_semiconductors": 112, "structure_from_the_learned_potential": {"lattice_angstrom": [[4.002, 8.004, 0.0], [-8.004, 8.004, 0.0], [3.569, -0.21, 40.14]], "species": ["B", "B", "B", "B", "B", "B", "B", "B", "B", "B", "B", "B", "B", "B", "B", "B", "B", "B", "B", "B", "B", "B", "B", "B", "Ta", "Ta", "Ta", "Ta", "Ta", "Ta", "Ta", "Ta", "Ta", "Ta", "Ta", "Ta", "P", "P", "P", "P", "P", "P", "P", "P", "In", "In", "In", "In", "In", "In", "P", "P", "P", "P", "P", "P", "Ga", "Ga", "Ga", "Ga", "Ga", "Ga", "P", "P", "P", "P", "P", "P", "In", "In", "In", "In", "In", "In", "P", "P", "P", "P", "P", "P", "Ga", "Ga", "Ga", "Ga", "Ga", "Ga", "P", "P", "P", "P", "P", "P", "In", "In", "In", "In", "In", "In", "P", "P", "P", "P", "P", "P", "Ga", "Ga", "Ga", "Ga", "Ga", "Ga", "P", "P", "P", "P", "P", "P", "In", "In", "In", "In", "In", "In", "P", "P", "P", "P", "P", "P", "Ga", "Ga", "Ga", "Ga", "Ga", "Ga", "P", "P", "P", "P", "P", "P", "In", "Ta", "Ta", "Ta", "Ta", "Ta", "Ta", "Ta", "Ta", "Ta", "Ta", "Ta", "B", "B", "B", "B", "B", "B", "B", "B", "B", "B", "B", "B", "B", "B", "B", "B", "B", "B", "B", "B", "B", "B", "B", "B", "Ta", "Ta", "Ta", "Ta", "Ta", "Ta", "Ta", "Ta", "Ta", "Ta", "Ta", "Ta", "B", "B", "B", "B", "B", "B", "B", "B", "B", "B", "B", "B", "B", "B", "B", "B", "B", "B", "B", "B", "B", "B", "B", "B", "Ta", "Ta", "Ta", "Ta", "Ta", "Ta", "Ta", "Ta", "Ta", "Ta", "Ta", "Ta", "B", "B", "B", "B", "B", "B", "B", "B", "B", "B", "B", "B", "B", "B", "B", "B", "B", "B", "B", "B", "B", "B", "B", "B", "Ta", "Ta", "Ta", "Ta", "Ta", "Ta", "Ta", "Ta", "Ta", "Ta", "Ta", "Ta"], "cartesian_positions_angstrom": [[-3.676, 7.883, -15.244], [-3.773, 9.679, -15.242], [-2.111, 6.992, -15.246], [-0.432, 4.308, -15.234], [-2.001, 5.209, -15.235], [1.026, 5.201, -15.22], [-0.776, 9.668, -15.22], [-3.461, 4.316, -15.22], [-0.32, 2.509, -15.212], [-0.655, 7.885, -15.217], [0.671, 10.538, -15.213], [-5.333, 10.552, -15.205], [0.917, 6.981, -15.208], [-5.121, 6.988, -15.197], [-5.432, 12.322, -15.191], [-2.32, 10.568, -15.194], [2.238, 9.63, -15.19], [-5.006, 5.208, -15.188], [-6.778, 9.641, -15.18], [-6.67, 7.874, -15.172], [-2.444, 12.326, -15.174], [2.371, 7.863, -15.166], [-3.988, 13.216, -15.147], [-4.107, 14.978, -15.134], [-0.551, 6.098, -13.708], [-5.177, 8.77, -13.68], [-1.88, 3.433, -13.677], [-2.242, 8.769, -13.678], [-3.52, 6.091, -13.649], [1.09, 3.45, -13.641], [0.785, 8.744, -13.613], [-3.901, 11.442, -13.562], [2.41, 6.079, -13.565], [-2.512, 14.096, -13.566], [-0.864, 11.435, -13.53], [-0.197, 0.751, -13.456], [-1.94, 7.021, -11.916], [-0.763, 9.52, -11.863], [-0.462, 2.707, -11.847], [-3.185, 4.395, -11.816], [-2.408, 12.217, -11.702], [2.156, 7.904, -11.691], [-5.517, 11.995, -11.668], [-6.341, 8.086, -11.648], [2.035, 5.939, -10.026], [-2.132, 14.137, -9.989], [-6.067, 10.073, -9.958], [2.076, 9.872, -9.869], [-1.98, 10.35, -9.814], [-2.142, 5.763, -9.759], [0.016, 5.937, -8.439], [-4.032, 9.992, -8.388], [-4.058, 14.027, -8.355], [-4.163, 6.032, -8.333], [0.055, 10.078, -8.306], [0.046, 1.969, -8.253], [-4.007, 4.038, -6.968], [-4.007, 8.027, -7.024], [-4.013, 12.004, -7.057], [0.007, -0.015, -6.979], [0.027, 3.992, -7.011], [-0.002, 7.996, -7.077], [-2.026, 12.001, -5.727], [-5.99, 8.0, -5.708], [-5.984, 12.008, -5.724], [1.98, 7.994, -5.736], [-1.982, 4.023, -5.723], [-1.991, 7.997, -5.756], [-2.001, 10.005, -4.164], [-6.003, 6.003, -4.164], [-6.003, 10.005, -4.164], [2.001, 6.003, -4.164], [-2.001, 2.001, -4.164], [-2.001, 6.003, -4.164], [0.0, 10.005, -2.616], [-4.002, 6.003, -2.616], [-4.002, 10.005, -2.616], [-4.002, 14.007, -2.616], [0.0, 2.001, -2.616], [0.0, 6.003, -2.616], [-4.002, 4.002, -1.308], [-4.002, 8.004, -1.308], [-4.002, 12.006, -1.308], [0.0, 0.0, -1.308], [0.0, 4.002, -1.308], [0.0, 8.004, -1.308], [-2.001, 12.006, 0.0], [-6.003, 8.004, 0.0], [-6.003, 12.006, 0.0], [2.001, 8.004, 0.0], [-2.001, 4.002, 0.0], [-2.001, 8.004, 0.0], [-2.001, 10.005, 1.549], [-6.003, 6.003, 1.549], [-6.003, 10.005, 1.549], [2.001, 6.003, 1.549], [-2.001, 2.001, 1.549], [-2.001, 6.003, 1.549], [0.0, 10.005, 3.098], [-4.002, 6.003, 3.098], [-4.002, 10.005, 3.098], [-4.002, 14.007, 3.098], [0.0, 2.001, 3.098], [0.0, 6.003, 3.098], [-4.002, 4.002, 4.406], [-4.002, 8.004, 4.406], [-4.002, 12.006, 4.406], [0.0, 0.0, 4.406], [0.0, 4.002, 4.406], [0.0, 8.004, 4.406], [-1.992, 11.904, 5.644], [-6.011, 8.084, 5.662], [-6.046, 12.116, 5.749], [1.991, 7.988, 5.773], [-1.972, 4.036, 5.806], [-1.975, 7.89, 5.71], [-5.988, 5.984, 6.979], [-1.941, 9.895, 7.179], [-6.028, 10.095, 7.211], [1.973, 10.004, 7.312], [1.794, 6.059, 7.451], [-1.838, 6.021, 7.467], [-3.937, 13.821, 8.524], [-4.093, 6.023, 8.599], [-3.986, 9.926, 8.668], [0.033, 1.92, 8.862], [-0.045, 9.944, 8.859], [-0.02, 6.234, 9.322], [-3.849, 15.765, 9.738], [-0.13, 12.039, 9.798], [-3.683, 11.899, 9.832], [-4.29, 7.974, 9.884], [-0.126, 8.359, 10.705], [0.132, 2.518, 11.123], [-6.117, 7.613, 11.378], [-1.888, 12.183, 11.388], [-2.716, 7.595, 11.468], [2.632, 7.626, 11.48], [-5.194, 12.147, 11.502], [-2.593, 4.129, 11.505], [0.084, 5.623, 12.068], [-1.986, 13.901, 13.23], [-7.676, 8.566, 13.242], [-0.292, 11.228, 13.254], [-4.609, 8.529, 13.26], [-3.346, 11.24, 13.268], [-5.056, 13.896, 13.278], [-2.904, 5.886, 13.278], [1.292, 8.54, 13.302], [-1.585, 8.582, 13.328], [-1.29, 3.214, 13.34], [-6.366, 11.194, 13.345], [1.402, 6.751, 14.827], [-1.368, 5.025, 14.836], [-4.411, 5.002, 14.824], [-3.556, 14.777, 14.831], [-4.529, 6.775, 14.83], [-3.436, 13.002, 14.83], [-1.867, 12.11, 14.84], [-6.098, 7.669, 14.842], [-1.509, 6.78, 14.861], [1.55, 4.997, 14.87], [-3.194, 9.446, 14.862], [-6.213, 9.423, 14.866], [-1.224, 1.421, 14.882], [-1.754, 10.348, 14.866], [-4.768, 10.323, 14.866], [1.25, 10.34, 14.888], [2.883, 7.661, 14.881], [-3.077, 7.674, 14.882], [-2.853, 4.113, 14.89], [-4.885, 12.102, 14.889], [-0.088, 7.665, 14.906], [0.126, 4.106, 14.913], [-0.197, 9.464, 14.921], [0.23, 2.304, 14.924], [1.355, 8.548, 16.552], [-4.988, 13.889, 16.518], [-3.313, 11.224, 16.505], [-1.65, 8.562, 16.54], [0.019, 5.887, 16.562], [-6.315, 11.211, 16.545], [-4.65, 8.549, 16.506], [-2.977, 5.889, 16.517], [-1.318, 3.218, 16.557], [-7.65, 8.538, 16.527], [-1.981, 13.889, 16.489], [-0.317, 11.237, 16.524], [2.917, 7.662, 18.223], [-3.42, 13.004, 18.206], [-1.759, 10.341, 18.218], [-0.091, 7.671, 18.229], [1.585, 4.995, 18.222], [-4.753, 10.332, 18.214], [-3.094, 7.668, 18.216], [-1.428, 4.999, 18.226], [0.247, 2.325, 18.226], [-6.088, 7.661, 18.21], [-4.428, 5.005, 18.212], [1.243, 10.336, 18.227], [-1.207, 1.435, 18.228], [-3.539, 14.77, 18.213], [-1.878, 12.114, 18.211], [-0.211, 9.446, 18.225], [1.465, 6.772, 18.228], [-4.871, 12.107, 18.217], [-3.212, 9.443, 18.214], [-1.548, 6.777, 18.222], [0.128, 4.101, 18.23], [-6.206, 9.434, 18.219], [-4.546, 6.772, 18.207], [-2.881, 4.109, 18.222], [1.353, 8.554, 19.905], [-4.979, 13.887, 19.902], [-3.315, 11.222, 19.903], [-1.652, 8.556, 19.901], [0.018, 5.886, 19.901], [-6.314, 11.218, 19.901], [-4.65, 8.551, 19.905], [-2.987, 5.888, 19.902], [-1.317, 3.218, 19.907], [-7.648, 8.549, 19.9], [-1.981, 13.889, 19.903], [-0.318, 11.226, 19.903], [2.916, 7.666, 21.59], [-3.419, 13.0, 21.596], [-1.756, 10.336, 21.592], [-0.092, 7.669, 21.591], [1.58, 4.997, 21.591], [-4.756, 10.332, 21.593], [-3.091, 7.665, 21.592], [-1.426, 5.003, 21.588], [0.247, 2.328, 21.587], [-6.088, 7.663, 21.593], [-4.424, 5.001, 21.593], [1.242, 10.337, 21.588], [-1.206, 1.435, 21.59], [-3.538, 14.774, 21.593], [-1.874, 12.109, 21.594], [-0.211, 9.443, 21.594], [1.459, 6.773, 21.592], [-4.875, 12.107, 21.592], [-3.21, 9.44, 21.591], [-1.547, 6.774, 21.594], [0.126, 4.104, 21.588], [-6.209, 9.437, 21.59], [-4.543, 6.77, 21.593], [-2.879, 4.109, 21.591], [1.355, 8.562, 23.281], [-4.978, 13.892, 23.283], [-3.31, 11.213, 23.29], [-1.663, 8.557, 23.288], [0.007, 5.885, 23.283], [-6.32, 11.213, 23.285], [-4.646, 8.539, 23.295], [-2.99, 5.887, 23.305], [-1.323, 3.225, 23.277], [-7.639, 8.546, 23.289], [-1.967, 13.888, 23.3], [-0.313, 11.236, 23.293]]}, "structure_relaxed_in_r2scan": {"lattice_angstrom": [[4.002, 8.004, 0.0], [-8.004, 8.004, 0.0], [3.557, -0.217, 40.165]], "species": ["B", "B", "B", "B", "B", "B", "B", "B", "B", "B", "B", "B", "B", "B", "B", "B", "B", "B", "B", "B", "B", "B", "B", "B", "Ta", "Ta", "Ta", "Ta", "Ta", "Ta", "Ta", "Ta", "Ta", "Ta", "Ta", "Ta", "P", "P", "P", "P", "P", "P", "P", "P", "In", "In", "In", "In", "In", "In", "P", "P", "P", "P", "P", "P", "Ga", "Ga", "Ga", "Ga", "Ga", "Ga", "P", "P", "P", "P", "P", "P", "In", "In", "In", "In", "In", "In", "P", "P", "P", "P", "P", "P", "Ga", "Ga", "Ga", "Ga", "Ga", "Ga", "P", "P", "P", "P", "P", "P", "In", "In", "In", "In", "In", "In", "P", "P", "P", "P", "P", "P", "Ga", "Ga", "Ga", "Ga", "Ga", "Ga", "P", "P", "P", "P", "P", "P", "In", "In", "In", "In", "In", "In", "P", "P", "P", "P", "P", "P", "Ga", "Ga", "Ga", "Ga", "Ga", "Ga", "P", "P", "P", "P", "P", "P", "In", "Ta", "Ta", "Ta", "Ta", "Ta", "Ta", "Ta", "Ta", "Ta", "Ta", "Ta", "B", "B", "B", "B", "B", "B", "B", "B", "B", "B", "B", "B", "B", "B", "B", "B", "B", "B", "B", "B", "B", "B", "B", "B", "Ta", "Ta", "Ta", "Ta", "Ta", "Ta", "Ta", "Ta", "Ta", "Ta", "Ta", "Ta", "B", "B", "B", "B", "B", "B", "B", "B", "B", "B", "B", "B", "B", "B", "B", "B", "B", "B", "B", "B", "B", "B", "B", "B", "Ta", "Ta", "Ta", "Ta", "Ta", "Ta", "Ta", "Ta", "Ta", "Ta", "Ta", "Ta", "B", "B", "B", "B", "B", "B", "B", "B", "B", "B", "B", "B", "B", "B", "B", "B", "B", "B", "B", "B", "B", "B", "B", "B", "Ta", "Ta", "Ta", "Ta", "Ta", "Ta", "Ta", "Ta", "Ta", "Ta", "Ta", "Ta"], "cartesian_positions_angstrom": [[-3.673, 7.906, -15.253], [-3.764, 9.702, -15.244], [-2.099, 7.007, -15.272], [-0.425, 4.316, -15.251], [-1.994, 5.216, -15.252], [1.04, 5.206, -15.24], [-0.775, 9.686, -15.248], [-3.46, 4.329, -15.237], [-0.316, 2.514, -15.243], [-0.645, 7.901, -15.229], [0.679, 10.546, -15.241], [-5.323, 10.566, -15.22], [0.933, 6.986, -15.22], [-5.122, 7.009, -15.222], [-5.42, 12.33, -15.206], [-2.314, 10.587, -15.196], [2.242, 9.639, -15.21], [-5.009, 5.229, -15.199], [-6.771, 9.651, -15.196], [-6.665, 7.888, -15.199], [-2.442, 12.338, -15.19], [2.385, 7.874, -15.188], [-3.979, 13.222, -15.166], [-4.096, 14.984, -15.147], [-0.554, 6.124, -13.728], [-5.198, 8.778, -13.696], [-1.87, 3.433, -13.677], [-2.226, 8.782, -13.695], [-3.506, 6.107, -13.675], [1.088, 3.467, -13.652], [0.798, 8.75, -13.618], [-3.906, 11.483, -13.518], [2.415, 6.105, -13.558], [-2.509, 14.107, -13.559], [-0.848, 11.45, -13.497], [-0.19, 0.76, -13.41], [-1.996, 7.083, -11.916], [-0.747, 9.563, -11.875], [-0.461, 2.701, -11.828], [-3.158, 4.435, -11.842], [-2.386, 12.213, -11.68], [2.152, 7.937, -11.683], [-5.541, 11.99, -11.683], [-6.355, 8.099, -11.662], [2.018, 5.943, -10.064], [-2.114, 14.164, -10.006], [-6.072, 10.055, -9.962], [2.074, 9.861, -9.834], [-2.005, 10.305, -9.819], [-2.129, 5.759, -9.778], [0.014, 5.932, -8.435], [-4.043, 9.978, -8.378], [-4.06, 14.017, -8.372], [-4.148, 6.018, -8.332], [0.032, 10.062, -8.298], [0.041, 1.95, -8.226], [-4.015, 4.026, -6.975], [-4.013, 8.005, -7.025], [-4.016, 12.001, -7.069], [-0.0, -0.039, -6.979], [0.02, 3.985, -7.014], [-0.012, 7.983, -7.074], [-2.032, 12.002, -5.718], [-5.997, 7.995, -5.696], [-5.988, 12.008, -5.716], [1.974, 7.991, -5.722], [-1.991, 4.024, -5.714], [-2.0, 7.994, -5.741], [-2.001, 10.005, -4.164], [-6.003, 6.003, -4.164], [-6.003, 10.005, -4.164], [2.001, 6.003, -4.164], [-2.001, 2.001, -4.164], [-2.001, 6.003, -4.164], [0.0, 10.005, -2.616], [-4.002, 6.003, -2.616], [-4.002, 10.005, -2.616], [-4.002, 14.007, -2.616], [0.0, 2.001, -2.616], [0.0, 6.003, -2.616], [-4.002, 4.002, -1.308], [-4.002, 8.004, -1.308], [-4.002, 12.006, -1.308], [0.0, 0.0, -1.308], [0.0, 4.002, -1.308], [0.0, 8.004, -1.308], [-2.001, 12.006, 0.0], [-6.003, 8.004, 0.0], [-6.003, 12.006, 0.0], [2.001, 8.004, 0.0], [-2.001, 4.002, 0.0], [-2.001, 8.004, 0.0], [-2.001, 10.005, 1.549], [-6.003, 6.003, 1.549], [-6.003, 10.005, 1.549], [2.001, 6.003, 1.549], [-2.001, 2.001, 1.549], [-2.001, 6.003, 1.549], [0.0, 10.005, 3.098], [-4.002, 6.003, 3.098], [-4.002, 10.005, 3.098], [-4.002, 14.007, 3.098], [0.0, 2.001, 3.098], [0.0, 6.003, 3.098], [-4.002, 4.002, 4.406], [-4.002, 8.004, 4.406], [-4.002, 12.006, 4.406], [0.0, 0.0, 4.406], [0.0, 4.002, 4.406], [0.0, 8.004, 4.406], [-1.992, 11.899, 5.64], [-6.012, 8.089, 5.657], [-6.047, 12.118, 5.74], [1.994, 7.99, 5.77], [-1.972, 4.04, 5.8], [-1.975, 7.885, 5.7], [-5.992, 5.982, 6.973], [-1.924, 9.882, 7.183], [-6.044, 10.101, 7.22], [1.997, 10.005, 7.327], [1.798, 6.055, 7.472], [-1.828, 6.023, 7.485], [-3.921, 13.799, 8.53], [-4.102, 6.044, 8.588], [-3.98, 9.923, 8.642], [0.048, 1.916, 8.898], [-0.036, 9.967, 8.857], [-0.013, 6.286, 9.316], [-3.84, 15.75, 9.747], [-0.131, 12.065, 9.794], [-3.66, 11.87, 9.847], [-4.314, 7.992, 9.88], [-0.108, 8.43, 10.741], [0.166, 2.572, 11.163], [-6.124, 7.598, 11.388], [-1.867, 12.152, 11.403], [-2.755, 7.602, 11.47], [2.615, 7.63, 11.459], [-5.168, 12.129, 11.505], [-2.604, 4.089, 11.502], [0.05, 5.659, 12.048], [-1.987, 13.897, 13.226], [-7.667, 8.527, 13.202], [-0.308, 11.265, 13.257], [-4.597, 8.522, 13.225], [-3.361, 11.251, 13.264], [-5.094, 13.904, 13.262], [-2.869, 5.875, 13.272], [1.291, 8.532, 13.297], [-1.57, 8.551, 13.308], [-1.292, 3.234, 13.349], [-6.37, 11.228, 13.35], [1.416, 6.765, 14.83], [-1.381, 5.019, 14.845], [-4.416, 5.005, 14.821], [-3.554, 14.784, 14.818], [-4.532, 6.782, 14.813], [-3.438, 13.003, 14.818], [-1.871, 12.112, 14.858], [-6.096, 7.674, 14.849], [-1.515, 6.785, 14.852], [1.552, 5.0, 14.863], [-3.194, 9.448, 14.858], [-6.216, 9.424, 14.856], [-1.222, 1.425, 14.874], [-1.753, 10.346, 14.856], [-4.77, 10.321, 14.864], [1.244, 10.343, 14.888], [2.887, 7.667, 14.886], [-3.081, 7.678, 14.877], [-2.851, 4.111, 14.895], [-4.888, 12.106, 14.897], [-0.088, 7.664, 14.891], [0.128, 4.106, 14.917], [-0.199, 9.469, 14.908], [0.228, 2.303, 14.906], [1.352, 8.556, 16.573], [-4.975, 13.891, 16.534], [-3.325, 11.228, 16.559], [-1.656, 8.567, 16.568], [0.018, 5.892, 16.563], [-6.317, 11.217, 16.585], [-4.644, 8.545, 16.55], [-2.99, 5.896, 16.527], [-1.316, 3.222, 16.581], [-7.659, 8.555, 16.572], [-1.987, 13.895, 16.505], [-0.314, 11.236, 16.567], [2.91, 7.666, 18.223], [-3.426, 13.005, 18.206], [-1.76, 10.339, 18.213], [-0.094, 7.675, 18.233], [1.585, 4.995, 18.213], [-4.757, 10.332, 18.224], [-3.096, 7.668, 18.22], [-1.426, 4.998, 18.22], [0.243, 2.326, 18.224], [-6.094, 7.664, 18.224], [-4.427, 5.003, 18.211], [1.241, 10.341, 18.228], [-1.212, 1.44, 18.225], [-3.545, 14.778, 18.209], [-1.879, 12.118, 18.222], [-0.213, 9.455, 18.221], [1.46, 6.782, 18.218], [-4.872, 12.109, 18.218], [-3.213, 9.444, 18.216], [-1.55, 6.783, 18.209], [0.126, 4.104, 18.236], [-6.211, 9.441, 18.223], [-4.55, 6.778, 18.205], [-2.88, 4.114, 18.223], [1.342, 8.554, 19.907], [-4.98, 13.883, 19.896], [-3.312, 11.219, 19.915], [-1.647, 8.557, 19.913], [0.018, 5.884, 19.866], [-6.324, 11.227, 19.898], [-4.656, 8.554, 19.908], [-2.998, 5.897, 19.892], [-1.307, 3.215, 19.915], [-7.659, 8.558, 19.887], [-1.987, 13.893, 19.883], [-0.322, 11.23, 19.917], [2.91, 7.666, 21.581], [-3.421, 13.004, 21.587], [-1.761, 10.338, 21.58], [-0.092, 7.664, 21.577], [1.577, 5.003, 21.58], [-4.761, 10.334, 21.591], [-3.094, 7.661, 21.58], [-1.426, 5.004, 21.583], [0.241, 2.333, 21.593], [-6.096, 7.659, 21.59], [-4.428, 5.007, 21.583], [1.242, 10.339, 21.589], [-1.209, 1.44, 21.592], [-3.545, 14.778, 21.581], [-1.878, 12.119, 21.585], [-0.211, 9.444, 21.59], [1.453, 6.777, 21.588], [-4.878, 12.112, 21.584], [-3.213, 9.443, 21.586], [-1.548, 6.777, 21.589], [0.121, 4.116, 21.587], [-6.216, 9.44, 21.589], [-4.549, 6.772, 21.582], [-2.881, 4.12, 21.584], [1.346, 8.568, 23.246], [-4.983, 13.893, 23.266], [-3.316, 11.217, 23.252], [-1.667, 8.57, 23.238], [0.003, 5.896, 23.264], [-6.326, 11.225, 23.264], [-4.649, 8.537, 23.236], [-3.0, 5.888, 23.273], [-1.319, 3.222, 23.244], [-7.656, 8.553, 23.262], [-1.966, 13.888, 23.269], [-0.31, 11.233, 23.239]]}}], "notes_on_the_results": {"notes": ["in cells 1, 2 and 3 the two interfaces together are rich in the semiconductor's anions, as the search could choose among a face's endings and add atoms; a real contact with fewer to draw on could have another barrier", "the search could add or remove atoms at the chemical potentials given, as if from a reservoir, and the interface energy includes what that gained; had the two crystals been their only source, with pure elements left over or the alloy's proportions shifted, the same cells would give 2.07 J/m², or less if those elements reacted in turn", "along (001) this ordered alloy is a stack of pure planes, and the search tried only three of each face's four endings, so which parent compound's layer meets the contact, and a surplus of up to a plane, may come from that limit or from only a slight preference"]}, "run_times": ["structure search with the learned potential PET-MAD, 7 runs (158 to 263 atoms): 853 to 2,224 s each on 16 vCPUs (AMD EPYC).", "r²SCAN relaxation in our DFT code, 3 runs (203 to 260 atoms): 198 to 494 s each on 16 vCPUs (AMD EPYC).", "r²SCAN single point in our DFT code (210 atoms): 355 s on 60 vCPUs (AMD EPYC).", "r²SCAN single point in our DFT code (203 atoms): 348 s on 16 vCPUs (Intel Xeon).", "r²SCAN single point in our DFT code (260 atoms): 330 s on 60 vCPUs (AMD EPYC)."]}